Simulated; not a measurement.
{"formula": "Mg13Co", "space_group": "C2/m", "property": "electric field gradients and quadrupole couplings", "method": {"name": "r²SCAN", "program": "dft", "known_error": "In our tests on 74 crystals, none a known magnet or with a U, 83 quadrupole couplings lay typically 10% from the measured ones, but small ones can be far off, and in four salts with nearly degenerate d orbitals Fe's Mössbauer splittings were mostly 1.6 to 3 times too large."}, "notes": ["The gradients are for atoms at rest. Vzz is the tensor's principal value of largest size. A coupling is the size of eQVzz/h, for the isotope's tabulated quadrupole moment Q (Stone, IAEA, INDC(NDS)-0833, 2021). A site's number counts its element's sites in the structure's order.", "The gradients are those of the magnetic state, whose order, uneven filling of the orbitals or slight distortion can give a site a gradient or an asymmetry that the structure's symmetry forbids. Where it makes a site's atoms differ, the largest is given. An NQR line leaves out the hyperfine field of that order, which would split it.", "The remaining notes are on the crystal's structure and ground state.", "r²SCAN puts the magnetic metals Cr, Fe and Co too low in energy beside many of their compounds, so one that has been made can seem unstable, most of all where that element is among its competing phases.", "r²SCAN can give a metal moments that are too large, or that the real one lacks, and can choose the wrong order."], "caution": "Some of these results are doubtful; see the notes after them.", "structure": {"cell": {"a": 12.356, "b": 8.732, "c": 5.615, "beta": 102}, "sites": [["Mg", "2a", 0, 0, 0], ["Mg", "4i", 0.2164, 0, 0.3744], ["Mg", "4i", 0.3874, 0, 0.0842], ["Mg", "8j", 0.0763, 0.2871, 0.3142], ["Mg", "8j", 0.1705, 0.1709, 0.806], ["Co", "2c", 0, 0, 0.5]], "relaxed_in": "r²SCAN", "starting_structure": "a calculated one from the Open Quantum Materials Database"}, "values": {"sites": {"Mg1": {"Vzz_1e21_V_per_m2": -2.1, "asymmetry": 0.34, "isotope": "25Mg", "quadrupole_coupling_size_MHz": 10.1, "highest_NQR_line_MHz": 2.97}, "Mg2": {"Vzz_1e21_V_per_m2": -1.12, "asymmetry": 0.02, "isotope": "25Mg", "quadrupole_coupling_size_MHz": 5.37, "highest_NQR_line_MHz": 1.61}, "Mg3": {"Vzz_1e21_V_per_m2": 0.73, "asymmetry": 0.19, "isotope": "25Mg", "quadrupole_coupling_size_MHz": 3.53, "highest_NQR_line_MHz": 1.05}, "Mg4": {"Vzz_1e21_V_per_m2": -1.06, "asymmetry": 0.47, "isotope": "25Mg", "quadrupole_coupling_size_MHz": 5.11, "highest_NQR_line_MHz": 1.47}, "Mg5": {"Vzz_1e21_V_per_m2": -1.13, "asymmetry": 0.38, "isotope": "25Mg", "quadrupole_coupling_size_MHz": 5.42, "highest_NQR_line_MHz": 1.58}, "Co": {"Vzz_1e21_V_per_m2": -1.3, "asymmetry": 0.55, "Vzz_axis": "at 62° to its shortest bond (to Mg)", "isotope": "59Co", "quadrupole_coupling_size_MHz": 13.2, "highest_NQR_line_MHz": 2.74}}}, "ground_state": {"method": "r²SCAN", "program": "dft", "energy_above_hull_meV_per_atom": 51, "magnetic_order": "antiferromagnetic"}, "notes_on_the_results": {"notes": ["At Co, a coarser mesh of k-points changes the gradient by 5%.", "By Löwdin's projections, Co's d orbitals hold 8.19 electrons, and dxy + dx²−y² − (dxz + dyz)/2 − dz² is −0.04, with z along the axis of Vzz. These counts move charge from anions to cations, so they compare only between sites with like neighbours, and to about 0.03 electron. A positive imbalance makes Vzz more positive, but uneven p orbitals, which aren't counted, often outweigh it.", "At Mg1, Mg2, Mg3, Mg4 and Mg5, a coarser mesh of k-points may change the gradient by up to a quarter, or by 0.04 × 10²¹ V/m² where it is small."]}, "run_times": {"this_property": ["r²SCAN single point with electric field gradients, 2 runs (28 atoms, spin-polarised): 56 s (96 k-points) and 78 s (162 k-points) on 16 vCPUs (AMD EPYC).", "r²SCAN single point (28 atoms, 160 k-points, spin-polarised): 94 s on 16 vCPUs (AMD EPYC).", "Together these used 61 vCPU-minutes."]}}